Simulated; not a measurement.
{"what": "The least recoil energy that knocks F off a surface, as in sputtering and in the ion step of plasma atomic layer etching", "surface": "bare Si(100), with buckled dimers (p(2×2)), then modified (added F: 20 in the cell, or 16.9 per nm²)", "kick": "It's given to the F atom, along the outward normal.", "series": "Other records change the material, its ending, the modifier, its coverage, the kicked atoms or the angle.", "method": "Born–Oppenheimer molecular dynamics in plane-wave PAW DFT, with r²SCAN in VASP, a cutoff of 400 eV and no dipole correction. It has a shifted 2×2 mesh, Gaussian smearing of 0.08 eV, whose free energy it follows, and the PAW files F, H and Si.", "search": "The kicked atoms are given one common velocity, and the rest start still, at 0 K. Velocity Verlet moves them on VASP's forces, with no thermostat and a time step that keeps each move under about 0.1 Å. As bonds stretch, the electrons are solved again from spin-polarised starts, and a lower state is taken. A trial near the threshold then goes back to about where that state became the lower. The energy that it still gains is added to the outward motion of the kicked atoms and their ligands. A trial ends once the leading atom has turned back, or has come clear, with whatever it carries, by 2.5 Å more than the covalent radii's sum and at least 4 Å, or by 0.8 Å less once it's over the whole slab and pulled by under 0.2 eV/Å. One that does neither in 1.6 ps or 700 steps, or that nears the slab's next image, counts as not leaving. One that is clear counts as leaving if it has energy to spare. That is its kinetic energy along the normal, less the binding that remains and the numerical drift of the total energy, of which a hot molecule, or one with atoms that weren't kicked, is charged only its rise's share. The binding comes from the slab and the fragment calculated apart, each neutral and as it stands. Kicks are tried until one that takes it off and one that doesn't lie within 6%. That assumes that a stronger kick never does less, which can fail where the atom runs into others or can take them with it. Where that seemed likely, a weaker kick was tried too.", "limits": "This is one site and one direction, and counts only the first flight. What leaves is taken to be neutral, and the electrons stay in their lowest state that was found. Their total spin is free to change, which a real flight may be too quick for, and would then cost more. There are no vibrations, which would spread the threshold, and no spin–orbit coupling, which would lower it for a heavy open-shell atom. It isn't the ion energy at which sputtering begins, since an ion passes on only part of its energy, and that has to be turned outwards.", "check_against_measurements": "Three thresholds in r²SCAN were checked against electron-beam damage. A threshold's largest part is the energy to free an atom, which was checked by 24 elements' cohesive energies, without zero-point or spin–orbit terms. In r²SCAN those are a mean of 0.36 eV (6%) off, and the differences between elements 0.51 eV (25%), of which 94% have the right sign. The three thresholds meet the marks that were set beforehand, but those differences miss theirs, of 20%, so a comparison between elemental solids is rough. Its bonds to other elements weren't checked.", "slab": "F₂₀H₁₆Si₅₆, over 118 Å². The slab was cut from the bulk crystal, with 7 atomic layers and an H-capped back. The lowest 2 layers and their H are held. Of the surface before its modification: The p(2×2) buckling stands in for the real face's closely related c(4×2). The modified layer is the lowest, in r²SCAN+rVV10 in our DFT code, of those that learned potentials proposed after 14,269 trial structures. A plasma leaves a layer that is less ordered, and often thicker. Its lattice is r²SCAN+rVV10's, from our DFT code. Its free atoms were relaxed in r²SCAN in VASP, to a largest force of 0.02 eV/Å.", "threshold_in_r²SCAN": {"eV": 4.32, "between_eV": [4.215, 4.419], "found": "as the middle of those two kicks, to within 2.4%", "the_F_leaves_just_above_it_as": "F₃Si"}, "the_kicked_atoms": {"about": "In r²SCAN, before the kick. Bonds are judged by distance, up to 1.25 times the covalent radii's sum, but none is counted between a compound's cations, and only one for an H on a non-metal. Bader's charges scatter by about 0.1 e between like atoms, and divide a bond between the host's own atoms unreliably.", "kicked_mass_Da": 19.0, "depth_of_the_F_under_the_highest_atom_Å": 0.0, "bonds_to_the_rest_Å": {"F–Si": [1.59]}, "Bader_charges_e": {"the_kicked_F": -0.83, "mean_of_the_atoms_that_hold_it": {"Si": 2.33}}, "the_slab's_gap_on_these_k_points_eV": 1.84}, "frozen_removal_energy": {"about": "The energy to take the kicked atoms far away with every atom frozen, theirs and the slab's, as single points on the r²SCAN structure. The slab and the free atoms are each neutral, and each the lowest that a few starting spins led to. The other methods start from r²SCAN's electronic states, and only rVV10 has long-range dispersion. Nothing relaxes, so it's more than a desorption energy.", "eV": {"r²SCAN": 6.69, "r²SCAN+rVV10": 6.75, "PBEsol": 6.92, "RPBE": 6.21, "HSE06": 6.5}, "the_methods": "agree that it costs energy", "spread_eV": 0.72, "spread_%_of_r²SCAN's": 10.8, "moments_in_r²SCAN_μB": {"free F": 1, "the slab that is left": 1.0}}, "trials_in_r²SCAN": [{"kick_eV": 3.583, "outcome": "the F turned back", "after_fs": 107, "steps_calculated": 40, "highest_rise_Å": 1.89, "drift_of_the_total_energy_%_of_the_kick": 3.8}, {"kick_eV": 4.215, "outcome": "the F turned back", "after_fs": 142, "steps_calculated": 55, "highest_rise_Å": 2.19, "gained_by_changes_of_spin_state_eV": 0.03, "drift_of_the_total_energy_%_of_the_kick": 5.0}, {"kick_eV": 4.419, "outcome": "F₃Si leaves", "after_fs": 387, "steps_calculated": 132, "highest_rise_Å": 4.45, "binding_that_remains_eV": 0.0, "spare_eV": 0.06, "gained_by_changes_of_spin_state_eV": 0.01, "drift_of_the_total_energy_%_of_the_kick": 14.7}, {"kick_eV": 4.633, "outcome": "F₃Si leaves", "after_fs": 247, "steps_calculated": 88, "highest_rise_Å": 3.63, "binding_that_remains_eV": 0.06, "spare_eV": 0.2, "gained_by_changes_of_spin_state_eV": 0.03, "drift_of_the_total_energy_%_of_the_kick": 7.3}, {"kick_eV": 5.093, "outcome": "F₃Si leaves", "after_fs": 306, "steps_calculated": 113, "highest_rise_Å": 3.31, "binding_that_remains_eV": 0.0, "spare_eV": 0.58, "gained_by_changes_of_spin_state_eV": 0.01, "drift_of_the_total_energy_%_of_the_kick": 7.9}, {"kick_eV": 8.489, "outcome": "F₃Si leaves", "after_fs": 220, "steps_calculated": 114, "highest_rise_Å": 3.09, "kinetic_energy_along_the_normal_eV": 1.6, "binding_that_remains_eV": 0.03, "spare_eV": 1.51, "gained_by_changes_of_spin_state_eV": 0.03, "drift_of_the_total_energy_%_of_the_kick": 2.4}, {"kick_eV": 9.663, "outcome": "F₃Si leaves", "after_fs": 137, "steps_calculated": 75, "highest_rise_Å": 3.39, "kinetic_energy_along_the_normal_eV": 1.95, "binding_that_remains_eV": 0.01, "spare_eV": 1.85, "drift_of_the_total_energy_%_of_the_kick": 2.0}], "the_slowest_flight_that_left": {"about": "In r²SCAN, after the kick of 4.419 eV. The rise, the kinetic energy and the pull are along the normal, for the centre of mass of the kicked atoms with any ligands that hung on them, less any that have broken away. Their moment is that within the PAW spheres, which hold only part of it.", "columns": ["fs", "rise_Å", "kinetic_energy_eV", "the_cell's_potential_energy_eV", "pull_back_eV_per_Å", "moment_μB"], "rows": [[8.28, 0.53, 3.43, 0.87, 3.24, 0.0], [18.48, 1.04, 1.51, 1.84, 4.21, 0.0], [44.38, 1.56, 1.01, 2.74, -5.3, 0.0], [58.98, 2.04, 0.43, 3.4, 4.31, 0.05], [129.97, 2.54, 0.49, 2.98, 0.88, 0.05], [168.86, 3.01, 0.21, 3.12, 2.87, 0.07], [241.64, 3.54, 0.28, 3.55, 3.25, 0.07], [287.51, 4.02, 0.03, 4.05, 3.58, 0.1]], "as_F₃Si_comes_clear": {"angle_from_the_normal_deg": 28, "kinetic_energy_of_its_sideways_motion_eV": 0.09, "kinetic_energy_of_its_rotation_and_vibration_eV": 0.74, "kinetic_energy_of_the_slab_eV": 0.37, "largest_move_of_an_atom_of_the_slab_Å": 0.99}}, "least_energy_of_a_particle_that_could_give_the_kick": {"about": "By the kinematics of one elastic head-on collision, from the r²SCAN threshold. They hold only for one direct hit from behind the atom, as by an electron that has crossed a thin foil, and aren't thresholds for a plasma's ions.", "an_ion_eV": {"He": 7.51, "Ne": 4.32, "Ar": 4.94, "Kr": 7.16, "Xe": 9.77}, "an_electron_keV": 36.1}, "tests_of_the_method": {"The frozen removal energy in r²SCAN on a Γ-centred 3×3 mesh": {"eV": 6.69, "difference_eV": 0.0, "difference_%": 0.0}}, "structure": {"about": "In Å, with atoms counted from 0.", "cell": [[10.872, 0.0, 0.0], [0.0, 10.872, 0.0], [0.0, 0.0, 24.7]], "symbols": ["Si", "Si", "Si", "Si", "Si", "Si", "Si", "Si", "Si", "Si", "Si", "Si", "Si", "Si", "Si", "Si", "H", "H", "H", "H", "H", "H", "H", "H", "H", "H", "H", "H", "H", "H", "H", "H", "Si", "Si", "Si", "Si", "Si", "Si", "Si", "Si", "Si", "Si", "Si", "F", "Si", "Si", "Si", "Si", "Si", "Si", "Si", "Si", "Si", "Si", "Si", "Si", "F", "F", "Si", "Si", "Si", "Si", "Si", "F", "F", "Si", "Si", "Si", "Si", "Si", "Si", "F", "F", "F", "F", "Si", "F", "F", "F", "Si", "Si", "Si", "F", "F", "F", "F", "Si", "Si", "F", "F", "F", "F"], "positions": [[5.436, 5.436, 2.928], [8.154, 8.154, 2.928], [5.436, 0.0, 2.928], [8.154, 2.718, 2.928], [0.0, 5.436, 2.928], [2.718, 8.154, 2.928], [0.0, 0.0, 2.928], [2.718, 2.718, 2.928], [9.513, 6.795, 4.287], [1.359, 9.513, 4.287], [9.513, 1.359, 4.287], [1.359, 4.077, 4.287], [4.077, 6.795, 4.287], [6.795, 9.513, 4.287], [4.077, 1.359, 4.287], [6.795, 4.077, 4.287], [4.622, 4.638, 2.007], [6.25, 6.233, 2.007], [7.356, 7.339, 2.007], [8.951, 8.968, 2.007], [4.644, 10.056, 2.0], [6.227, 0.815, 2.0], [7.338, 1.927, 2.0], [8.969, 3.509, 2.0], [0.791, 6.251, 2.0], [10.08, 4.62, 2.0], [3.533, 8.945, 2.0], [1.903, 7.362, 2.0], [0.814, 0.798, 2.007], [10.057, 10.074, 2.007], [1.92, 1.904, 2.007], [3.515, 3.532, 2.007], [8.146, 5.428, 5.71], [0.014, 8.151, 5.584], [8.163, -0.006, 5.629], [10.864, 2.72, 5.654], [1.35, 6.816, 6.936], [1.31, 1.379, 7.065], [4.117, 4.052, 6.932], [0.018, 5.511, 8.344], [-0.084, -0.02, 8.394], [2.714, 2.805, 8.317], [6.756, 4.067, 9.7], [0.477, 4.027, 12.7], [13.582, -0.007, 5.71], [5.45, 2.715, 5.584], [13.599, -5.441, 5.629], [16.3, -2.716, 5.654], [6.786, 1.381, 6.936], [9.531, 4.039, 7.078], [6.746, -4.057, 7.065], [9.553, -1.384, 6.932], [8.118, 2.647, 8.398], [5.352, -5.457, 8.395], [8.149, -2.631, 8.318], [12.706, 4.615, 9.555], [8.925, 2.329, 12.71], [9.596, -6.815, 10.798], [4.095, 9.475, 7.078], [2.682, 8.083, 8.397], [3.559, 6.271, 9.696], [7.269, 10.051, 9.556], [3.872, 6.38, 12.041], [2.92, 5.295, 12.711], [5.317, 5.985, 12.552], [5.454, 0.075, 8.344], [8.994, 0.835, 9.697], [9.482, -3.991, 9.679], [12.191, -1.368, 9.698], [6.747, -1.969, 11.493], [8.429, -5.694, 10.871], [8.355, -0.139, 12.713], [8.176, -5.444, 12.413], [7.986, -2.732, 12.119], [5.948, -3.197, 10.809], [1.312, 3.466, 11.492], [5.022, 3.288, 12.345], [2.551, 2.703, 12.117], [0.512, 2.239, 10.807], [4.046, 1.444, 9.679], [2.993, -0.258, 10.869], [5.558, 2.587, 11.029], [6.542, 1.427, 11.565], [3.499, 7.761, 12.712], [4.159, -1.38, 10.798], [2.738, -0.01, 12.411], [9.304, 0.948, 12.041], [10.994, -2.847, 11.028], [11.98, -4.005, 11.565], [10.458, -2.145, 12.344], [10.75, 0.558, 12.555], [5.911, -1.408, 12.701]], "held_atoms": [0, 1, 2, 3, 4, 5, 6, 7, 8, 9, 10, 11, 12, 13, 14, 15, 16, 17, 18, 19, 20, 21, 22, 23, 24, 25, 26, 27, 28, 29, 30, 31], "kicked_atoms": [63], "direction_of_the_kick": [0, 0, 1], "moves_of_over_0.2_Å_by_the_end_of_the_trial_at_4.419_eV": {"F 43": [-0.05, 0.52, -0.04], "Si 60": [-0.01, -0.01, -0.21], "Si 62": [1.04, 1.04, 4.15], "F 63": [1.78, 3.2, 4.44], "F 64": [1.0, 1.64, 2.88], "F 74": [-0.02, -0.07, 0.34], "Si 75": [0.06, 0.33, 0.16], "F 76": [0.18, 0.25, -0.08], "F 77": [0.14, 0.9, 0.38], "F 78": [0.24, 0.1, 0.54], "F 83": [0.13, -0.09, 2.34], "F 84": [-0.2, -0.04, 0.4], "F 85": [-0.25, 0.38, -0.05], "F 88": [0.3, 0.16, 0.01], "F 90": [-0.11, 0.03, 0.25], "F 91": [0.16, 0.08, 0.18]}}, "run_times": ["r²SCAN relaxation in VASP (92 atoms): 749 s on 32 vCPUs (AMD EPYC).", "single point in VASP (r²SCAN), 9 runs (88 to 92 atoms): 66 to 585 s each on 32 vCPUs (AMD EPYC, Intel Xeon).", "single points of a free atom or molecule in VASP, in several spin states (r²SCAN), 6 runs (1 to 4 atoms): 45 to 72 s each on 16 vCPUs (AMD EPYC, Intel Xeon).", "a leg of a r²SCAN trajectory in VASP, 22 runs (92 atoms): 372 to 5,610 s each on 32 vCPUs (AMD EPYC, Intel Xeon).", "single points in VASP (r²SCAN, r²SCAN+rVV10, PBEsol, RPBE), 2 runs (91 to 92 atoms): 206 to 254 s each on 32 vCPUs (AMD EPYC).", "single points of a free atom or molecule in VASP, in several spin states (r²SCAN, r²SCAN+rVV10, PBEsol, RPBE) (1 atoms): 59 s on 16 vCPUs (AMD EPYC).", "r²SCAN single point in VASP, with Bader's charges by critic2 (92 atoms): 118 s on 32 vCPUs (AMD EPYC).", "single points in VASP (r²SCAN, HSE06), 2 runs (91 to 92 atoms): 1,417 to 1,546 s each on 32 vCPUs (AMD EPYC, Intel Xeon).", "single points of a free atom or molecule in VASP, in several spin states (r²SCAN, HSE06) (1 atoms): 47 s on 16 vCPUs (AMD EPYC)."]}